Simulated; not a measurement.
{"what": "the F 1s, In 3d and O 1s XPS lines at a defect", "defect": "a vacancy of O", "passivant": "2 F", "place": "1.3 Å into the amorphous InGaZnO₄ from interface 2, amorphous InGaZnO₄ over amorphous SiO₂", "stack": "amorphous SiO₂ on amorphous InGaZnO₄ (model 2)", "model": "The clean cell has 245 atoms and is 11.0 × 11.0 Å in the plane. It repeats 14 Å of amorphous InGaZnO₄ and 13 Å of amorphous SiO₂, with no vacuum. The periodic stack has 14 Å of amorphous InGaZnO₄ and 13 Å of amorphous SiO₂, with two abrupt interfaces and no hydrogen. Both glasses were melted and quenched together, with walls to keep their cations from mixing, on the learned potential NEP89, and then annealed on the learned potential PET-MAD, while a restraint kept the layers from polarising along the normal. This one was chosen from 8 that r²SCAN relaxed, by their energies, gaps, built-in fields and odd coordinations. r²SCAN aged it by keeping whichever of 280 local disturbances lowered it, and relaxed its atoms and its period at a fixed area. It is one model of many possible local structures.", "method": "XPS binding energies by ΔSCF in VASP 6.6.1, with plane waves to 420 eV and PAW potentials, in the screened hybrid HSE06, the meta-GGA r²SCAN and the GGA PBEsol, each self-consistent. A binding energy is the total energy with one core electron taken from one atom, less the ground state's, with the atoms held. The valence electrons relax about the hole. The hole is spherical and has no spin, and the other core electrons are frozen, so there are no multiplets, spin–orbit splittings, satellites or widths. The structures were relaxed beforehand in our DFT code's HSE06. The runs have the one k-point (¼, ¼, ¼). The electron leaves the cell, and the hole's periodic images are removed by this study's own solution of Komsa and Pasquarello's model, with the layers' calculated optical permittivities. That leaves a lone hole at its nearest interface, with the thick layer on each side going on for ever, and with any layer of under 8.5 Å between them as it is. No layer has free carriers. The defect has the lowest form that a search found near its site, from starts that were built by rule or proposed by learned potentials. It's named as it was built, and its bonds show what it became. Only a few of the added and near atoms have a hole. Most near ones were picked for a bond to an added atom or for the largest change of their potential in our DFT code, so they aren't typical. Each charge has the spin that a search for lower electronic states found in our DFT code, and keeps it with the hole. Of the charges that stayed at the defect, those given are up to three that HSE06 has lowest as the Fermi level crosses the upper half of the gap of amorphous InGaZnO₄, with the one at its top, and the neutral one of a bare O vacancy. None under −4 was tried, and those over +4 only for some impurities and added protons. The defect's own images are removed by that model too, with static permittivities, and its cell is lined up with the clean stack at the far atoms. The PAW files are F, Ga_d, In_d, O, Si_GW and Zn. VASP's warning from BRMIX comes once, as a charged cell's run starts from neutral atoms' densities, and is harmless there. Where mixing didn't settle, a run went on by direct minimisation, and any error from FEXCP is that first try's.", "known_errors": "Against measurements, this study's HSE06 values (r²SCAN's at metals) were off on average by 0.32 eV (28.4%) in 55 shifts of atoms at interfaces or defects (with the right sign in 50 of the 51 of 0.3 eV or more), 0.33 eV (12.1%) in 16 shifts between layers (with the right sign in 16 of the 16 of 0.3 eV or more) and 0.42 eV (42% of a typical shift of 1 eV) in 38 lines counted from another element's or from a metal's Fermi level. Our marks are 25% with nine right signs in ten for each of the first two groups, and 0.5 eV for the third. By those, the first misses. Without GeO₂'s values, whose miss led us to change Ge's PAW file, the first group was 0.29 eV (26.6%) off, and the first misses. 49 more measured values have no calculated one. A measured peak's assignment to a bonding is itself often inferred, and some were measured on another shell, as Ga's and Ge's 3d. Of the shifts in the first two groups, In's 2 were 0.20 eV (41%) off, too small; O's 12 were 0.50 eV (32.1%) off. As a test of the frozen core, HSE06's shifts between gas molecules were set against all-electron ΔSCF in PySCF: F 1s was, on average over 9 shifts, 0.05 eV (3%) off, mostly too large; In 3d was, in one shift, within 0.01 eV (1%); O 1s was, on average over 15 shifts, 0.02 eV (1%) off. In r²SCAN, a cell of twice the area moved six shifts in three clean stacks by up to 0.04 eV (4% of a shift of 1 eV), and a 4 × 4 mesh of k-points by up to 0.01. A shift between two layers includes this model's interface dipole. Its error can only be judged from the band offsets, which have the functional's own error too. In our DFT code's HSE06 its barrier for holes from amorphous InGaZnO₄ into amorphous SiO₂, as a mean over its interfaces, is 0.48 eV (30%) under one laboratory's measurement. Over this study's defects the size checks average 0.02, 0.03 and 0.07 eV at charges 0, ±1 and ±2 (about 9, 3 and 6% of the initial-state changes), though far-reaching forms have none. At ±3 and ±4, where few have one, the correction for the defect's images averages 0.4 eV (25%). No higher charge has one, so those are the least sure. ", "conventions": "A shift is positive where the binding energy is higher, and counts from a layer's mean line in the clean stack: In 3d and O 1s from that of the amorphous InGaZnO₄. A mean line is that of the layer's regular inner atoms, with their mean initial state and the mean screening of up to three of them. A shift's initial-state part is that of the core's Kohn–Sham level in the ground state, and its final-state part is the rest, which comes from how the hole is screened. Each binding energy is calculated as a difference from the same line in a gas, and put on an absolute scale by the measured F 1s at 694.23 eV in HF (as given in Huang, J. Chem. Theory Comput., 20, 7990, 2024) and O 1s at 539.9 eV in H₂O (as given in Huang, J. Chem. Theory Comput., 20, 7990, 2024). A shift uses no measured value. The valence edge of amorphous InGaZnO₄ is its bulk's, at the layer's middle in the clean stack, in each functional's own bands, and a crystal's includes spin–orbit coupling. Its distance from this cell's last filled level is our DFT code's, with r²SCAN's for PBEsol. A measurement from the Fermi level is higher by that level's height over the edge. An IAO charge is an atom's charge in our DFT code's intrinsic atomic orbitals, in HSE06, without the hole. Atoms keep their numbers in the clean stack. A depth counts from the plane that divides two layers, which an interface's own atoms can lie on either side of. Interface 1 is amorphous InGaZnO₄ under amorphous SiO₂. Interface 2 is amorphous InGaZnO₄ over amorphous SiO₂. Added atoms follow the last. A change is an atom's binding energy with the defect, less its own in the clean stack. Places in Å count from the defect's centre, with z across the layers.", "mean_lines_of_the_clean_stack": [{"line": "In 3d", "layer": "amorphous InGaZnO₄", "inner_atoms": 8, "of_which_a_hole_counts_in_the_mean": 3, "shift_eV": "the zero", "In 3d binding energy from the valence edge of amorphous InGaZnO₄, less that of gaseous InCl₃ from the vacuum, eV": {"HSE06": -10.94, "r²SCAN": -10.19, "PBEsol": -9.98}, "standard_deviation_of_their_initial_state_shifts_in_PBEsol_eV": 0.25, "slope_of_the_layer's_initial_state_shifts_along_z_in_PBEsol_eV_per_nm": -0.07, "part of the line that is screening by the other layers, in the continuum model, eV": 0.05}, {"line": "O 1s", "layer": "amorphous InGaZnO₄", "inner_atoms": 46, "of_which_a_hole_counts_in_the_mean": 3, "shift_eV": "the zero", "O 1s binding energy from the valence edge of amorphous InGaZnO₄, eV": {"HSE06": 527.93, "r²SCAN": 528.75, "PBEsol": 529.07}, "standard_deviation_of_their_initial_state_shifts_in_PBEsol_eV": 0.33, "slope_of_the_layer's_initial_state_shifts_along_z_in_PBEsol_eV_per_nm": -0.07, "part of the line that is screening by the other layers, in the continuum model, eV": 0.04}, {"line": "O 1s", "layer": "amorphous SiO₂", "inner_atoms": 34, "of_which_a_hole_counts_in_the_mean": 3, "shift_eV": {"HSE06": 1.82, "r²SCAN": 1.83, "PBEsol": 1.73}, "O 1s binding energy from the valence edge of amorphous InGaZnO₄, eV": {"HSE06": 529.75, "r²SCAN": 530.58, "PBEsol": 530.8}, "standard_deviation_of_their_initial_state_shifts_in_PBEsol_eV": 0.21, "slope_of_the_layer's_initial_state_shifts_along_z_in_PBEsol_eV_per_nm": -0.48, "part of the line that is screening by the other layers, in the continuum model, eV": -0.09}], "the_same_atoms_in_the_clean_stack": [{"atom": "In22", "place": "0.1 Å into the amorphous InGaZnO₄ from interface 2", "bonds_angstrom": {"O206": 2.056, "O227": 2.118, "O209": 2.162, "O81": 2.275, "O92": 2.314, "O83": 2.422}, "iao_charge": 1.26, "In 3d shift, eV": {"HSE06": -0.16, "r²SCAN": -0.15, "PBEsol": -0.13}, "parts_of_PBEsol's_shift_eV": {"initial_state": -0.36, "final_state": 0.23}}, {"atom": "O135", "place": "2.9 Å into the amorphous InGaZnO₄ from interface 2", "bonds_angstrom": {"Ga14": 1.894, "Zn53": 1.907, "In37": 2.088, "Zn50": 2.204}, "iao_charge": -0.99, "O 1s shift, eV": {"HSE06": 0.02, "r²SCAN": 0.01, "PBEsol": 0.04}, "parts_of_PBEsol's_shift_eV": {"initial_state": -0.02, "final_state": 0.06}}], "with_the_defect": [{"charge": "0", "net_spin_moment_mu_B": 0, "Fermi levels at which our DFT code's HSE06 has it lowest of the charges that stayed at the defect, in eV over the valence edge of amorphous InGaZnO₄ where that layer comes nearest, in a gap of 2.62 eV": [0.0, 2.62], "place": "2.0 Å into the amorphous InGaZnO₄ from interface 2", "new_bonds_angstrom": {"Ga14–F247": 1.95, "In22–F246": 2.19, "In26–O73": 2.26, "In35–F247": 2.14, "Zn53–O92": 2.17, "Zn53–O139": 2.07, "Zn53–F246": 2.05}, "broken_bonds_angstrom": {"Zn53–O73": 2.95}, "atoms_with_a_hole": [{"atom": "F246", "which": "added", "place": "1.1 Å into the amorphous InGaZnO₄ from interface 2", "bonds_angstrom": {"Zn53": 2.052, "In22": 2.188}, "bond_angles_degrees": [107], "iao_charge": -0.6, "F 1s binding energy from the valence edge of amorphous InGaZnO₄, eV": {"HSE06": 682.18, "r²SCAN": 683.07, "PBEsol": 683.15}}, {"atom": "F247", "which": "added", "place": "3.5 Å into the amorphous InGaZnO₄ from interface 2", "bonds_angstrom": {"Ga14": 1.945, "In35": 2.142}, "bond_angles_degrees": [144], "iao_charge": -0.52, "F 1s binding energy from the valence edge of amorphous InGaZnO₄, eV": {"HSE06": 681.71, "r²SCAN": 682.6, "PBEsol": 682.72}}, {"atom": "In22", "which": "bonded to the added F", "place": "at interface 2", "bonds_angstrom": {"O206": 2.04, "O209": 2.116, "O81": 2.175, "F246": 2.188, "O83": 2.27, "O92": 2.474}, "iao_charge": 1.3, "In 3d shift, eV": {"HSE06": 0.35, "r²SCAN": 0.33, "PBEsol": 0.31}, "parts_of_PBEsol's_shift_eV": {"initial_state": 0.02, "final_state": 0.29}, "change_eV": {"HSE06": 0.51, "r²SCAN": 0.48, "PBEsol": 0.43}, "parts_of_PBEsol's_change_eV": {"initial_state": 0.38, "final_state": 0.05}}, {"atom": "O135", "which": "2.9 Å from the defect's centre", "place": "2.8 Å into the amorphous InGaZnO₄ from interface 2", "bonds_angstrom": {"Ga14": 1.955, "Zn53": 1.977, "In37": 2.087, "Zn50": 2.125}, "iao_charge": -1.01, "O 1s shift, eV": {"HSE06": -0.4, "r²SCAN": -0.4, "PBEsol": -0.34}, "parts_of_PBEsol's_shift_eV": {"initial_state": -0.37, "final_state": 0.03}, "change_eV": {"HSE06": -0.42, "r²SCAN": -0.41, "PBEsol": -0.39}, "parts_of_PBEsol's_change_eV": {"initial_state": -0.35, "final_state": -0.04}}], "near_atoms_angstrom": {"F246": [-0.1, -0.38, -0.91], "F247": [0.34, 0.51, 1.53], "In35": [-1.38, 1.24, 0.48], "Zn53": [1.15, -1.91, -0.37], "In22": [1.1, 1.12, -1.97], "O209": [-0.25, 2.38, -0.94], "O81": [2.4, 1.21, -0.23], "O225": [-2.36, -0.4, 1.48], "Ga14": [2.29, 0.6, 1.63], "O68": [-0.94, -2.74, -0.05], "O135": [2.5, -1.19, 0.87], "Ga2": [-1.38, -2.11, 1.69], "O73": [0.29, -1.99, 2.44], "O92": [2.34, -1.02, -1.95], "O198": [-1.81, 0.17, -2.91], "O188": [-1.12, 2.99, 1.56], "O217": [-3.22, -1.17, -1.26], "In31": [-1.77, -2.5, -1.99], "O187": [1.96, 2.2, 2.67], "O239": [2.62, -0.13, 3.52], "Zn46": [0.13, 3.31, 3.13]}, "PBEsol's initial-state changes of the near atoms' lines, with no hole, eV": {"In35 3d": 0.15, "Zn53 2p": -0.07, "In22 3d": 0.38, "O209 1s": 0.27, "O81 1s": 0.0, "O225 1s": 0.22, "Ga14 2p": -0.3, "O68 1s": -0.08, "O135 1s": -0.35, "Ga2 2p": 0.03, "O73 1s": -0.13, "O92 1s": 0.47, "O198 1s": -0.02, "O188 1s": -0.1, "O217 1s": 0.07, "In31 3d": 0.06, "O187 1s": -0.37, "O239 1s": 0.0, "Zn46 2p": 0.07}}], "agreement_of_the_functionals_on_the_changes": {"margin": 0.1, "all methods": {"on_each_atom's_sign": {"agree": 2, "disagree": 0}, "on_each_pair's_order": {"agree": 1, "disagree": 0}}, "r²SCAN against HSE06": {"on_each_atom's_sign": {"agree": 2, "disagree": 0}, "on_each_pair's_order": {"agree": 1, "disagree": 0}, "mean_difference": -0.01, "mean_absolute_difference_as_percent_of_the_mean_size": 4.3, "mean_absolute_difference_in_changes_between_atoms_as_percent_of_their_mean_size": 4.3}, "PBEsol against HSE06": {"on_each_atom's_sign": {"agree": 2, "disagree": 0}, "on_each_pair's_order": {"agree": 1, "disagree": 0}, "mean_difference": -0.025, "mean_absolute_difference_as_percent_of_the_mean_size": 11.8, "mean_absolute_difference_in_changes_between_atoms_as_percent_of_their_mean_size": 11.8}}, "median minutes for one hole on 32 CPUs, with each functional starting from the last one's orbitals": {"PBEsol": 7.2, "r²SCAN": 6.1, "HSE06": 70.2}, "run_times": ["single points of the ground state in VASP, in PBEsol, then r²SCAN, then HSE06, 2 runs (245 to 246 atoms): 4,567 to 5,558 s each on 32 vCPUs (AMD EPYC).", "single points with a core hole in VASP, in PBEsol, then r²SCAN, then HSE06, 15 runs (245 to 246 atoms): 3,062 to 7,744 s each on 32 vCPUs (AMD EPYC, Intel Xeon)."]}